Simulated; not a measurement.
{"formula": "AgHg4F10", "space_group": "C2/m", "property": "lattice thermal conductivity", "of": {"temperature_K": 300}, "method": {"name": "harmonic phonons by finite displacements in r²SCAN", "program": "Our DFT code for the forces and phonopy 4.13 for the interpolation, with our own scripts for the force constants and sums", "known_error": "In our tests of r²SCAN, 11 of 136 crystals with a measured structure had an imaginary mode, and in 7 crystals whose lowest mode was at 20i to 73i cm⁻¹, VASP's lay within 9 cm⁻¹ of it."}, "notes": ["Wavevectors q are in the reciprocal axes of the conventional cell.", "The values leave out spin–orbit coupling.", "The remaining notes are on the crystal's structure and ground state.", "r²SCAN can choose the wrong magnetic order, or give one to a crystal that really has none."], "caution": "Some of these results are doubtful; see the notes after them.", "values": {"conductivity_W_per_m_K": null}, "structure": {"cell": {"a": 27.643, "b": 3.952, "c": 3.888, "beta": 96.25}, "sites": [["Ag", "2a", 0, 0, 0], ["Hg", "4i", 0.1995, 0, 0.21], ["Hg", "4i", 0.4015, 0, 0.3581], ["F", "4i", 0.0475, 0, 0.6276], ["F", "4i", 0.1482, 0, 0.6685], ["F", "4i", 0.2496, 0, 0.7496], ["F", "4i", 0.3503, 0, 0.8305], ["F", "4i", 0.4513, 0, 0.8785]], "relaxed_in": "r²SCAN", "starting_structure": "a calculated one from the Alexandria database"}, "ground_state": {"method": "r²SCAN", "program": "our DFT code", "energy_above_hull_meV_per_atom": 17, "magnetic_order": "antiferromagnetic"}, "notes_on_the_results": {"notes": ["No conductivity was calculated, since the Boltzmann equation needs every phonon to be real.", "There are imaginary modes at 5 of the 6 wavevectors that were calculated. The lowest calculated mode is 129i cm⁻¹ at the zone-boundary point q = (1, 0, 0). It has 97% of its kinetic energy on F, and moves the atoms mostly along b. F moves furthest. So the crystal would distort at 0 K, unless zero-point motion prevents it. Heat can make such a structure stable, which harmonic phonons can't show.", "The remaining notes are on the crystal's structure and ground state.", "The crystal's relaxation began in space group I4/mmm with 15 atoms in the primitive cell, and didn't keep that symmetry.", "Against the structure on which the magnetic orders were first compared, the lowest one's relaxation strains the crystal by up to 1.9% and shifts atoms by up to 0.31 Å.", "Without a U, the gap in r²SCAN of a compound with moments on an open d shell can be several times too narrow."]}, "run_times": {"this_property": ["Our DFT code, r²SCAN single point, 129 runs (spin-polarised): from 93 s (30 atoms, 168 k-points) to 6.5 min (60 atoms, 84 k-points) on 16 vCPUs, summing to 7.8 h.", "Our DFT code, PBEsol+U single point, 2 runs (30 atoms, 36 k-points, spin-polarised): 8 to 18 s each on 16 vCPUs (Intel Xeon).", "Our DFT code, PBEsol+U search for the lowest filling of the orbitals (30 atoms, 10 k-points, spin-polarised, light settings): 27 s on 4 vCPUs (Intel Xeon).", "Our DFT code, PBEsol+U relaxation, 2 runs (30 atoms, spin-polarised): 16 s (96 k-points, 2 steps) and 32 s (36 k-points, 8 steps) on 16 vCPUs.", "Our DFT code, PBEsol+U single point with band energies, 2 runs (30 atoms, 96 k-points, spin-polarised): 30 s (bands at 13 k-points) and 33 s (bands at 59 k-points) on 16 vCPUs (Intel Xeon).", "Our DFT code, PBEsol+U DFPT permittivity and Born charges with their ground state (30 atoms, 60 k-points, further k-points of its own for the field's response, spin-polarised): 5.5 min on 16 vCPUs (Intel Xeon).", "phonopy, phonon spectrum and thermal properties from given force constants (15 atoms): 8 s on 4 vCPUs (AMD EPYC).", "phonopy, phonon density of states from given force constants (15 atoms): 3 s on 4 vCPUs (AMD EPYC).", "Together these used 128 vCPU-hours."]}}